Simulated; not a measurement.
{"formula": "CuNiV4O12", "space_group": "C2", "property": "relaxed structure and formation energy", "method": {"name": "r²SCAN+U (U = 2.4 eV on Ni and 1 eV on V)", "program": "dft", "known_error": "On oxides and halides with a U in our tests, it missed measured formation enthalpies by 0.03 eV per atom and volumes by 1% on average. Its competing phases and elements may have used any of our builds. Put on one zero, their energies agreed within 0.13 meV per atom in nine of ten, but about one magnetic run in fifty ended in another state."}, "notes": ["A learned potential took the relaxation's first steps, and DFT finished it. No distortion of lower symmetry was looked for, except any that an order of spins or orbitals brings, so the crystal may be unstable against one.", "The hull is built from a list of measured and predicted phases of these elements, in the same method. Most of those were relaxed by a learned potential and then loosely by DFT, which in a few left the potential's cell as it was.", "The energies of the metals with a U, and of O₂, F₂ and Cl₂, each have a shift that is fitted to measured formation enthalpies.", "A label such as V1 counts that element's sites, in the structure's order.", "The formation energy is relative to fcc Cu, Ni's fitted energy, V's fitted energy and O₂'s fitted energy.", "Our list of phases has no other structure of this formula, so none was compared.", "The relaxed crystal is itself among the listed phases, one from the Materials Project.", "r²SCAN binds monovalent Cu in oxides too weakly against divalent Cu and the metal, by about 0.1 eV for each Cu atom in our test against measurement. So it makes Cu₂O unstable against CuO and Cu, though the real one is stable.", "r²SCAN+U can choose the wrong magnetic order, or give one to a crystal that really has none."], "caution": "Some of these results are doubtful; see the notes after them.", "structure": {"cell": {"a": 9.76, "b": 8.753, "c": 5.822, "beta": 109.39}, "sites": [["Cu", "2a", 0, -0.0021, 0], ["Ni", "2b", 0, 0.8363, 0.5], ["V", "4c", 0.1996, 0.5063, 0.4835], ["V", "4c", 0.205, 0.3229, 0.9915], ["O", "4c", 0.1103, 0.8376, 0.8924], ["O", "4c", 0.1203, 0.003, 0.4215], ["O", "4c", 0.1353, 0.4249, 0.1873], ["O", "4c", 0.1418, 0.4008, 0.6975], ["O", "4c", 0.1438, 0.6842, 0.4718], ["O", "4c", 0.1474, 0.1444, 0.9829]], "relaxed_in": "r²SCAN+U (U = 2.4 eV on Ni and 1 eV on V)", "before_relaxation": {"source": "a calculated one from the Materials Project", "space_group": "C2", "cell": {"a": 9.89, "b": 8.91, "c": 5.95, "beta": 109.06}, "sites": [["Cu", "2a", 0, 0, 0], ["Ni", "2b", 0, 0.8357, 0.5], ["V", "4c", 0.1988, 0.5055, 0.4836], ["V", "4c", 0.2046, 0.324, 0.9915], ["O", "4c", 0.11, 0.8392, 0.8934], ["O", "4c", 0.1204, 0.0014, 0.4228], ["O", "4c", 0.1348, 0.4241, 0.1891], ["O", "4c", 0.1412, 0.4024, 0.6993], ["O", "4c", 0.1432, 0.6842, 0.4714], ["O", "4c", 0.1471, 0.1444, 0.9827]]}}, "values": {"formation_energy_eV_per_atom": -2.042, "energy_above_hull_meV_per_atom": 10, "band_gap_eV": 1.12, "gap_is_direct": true, "least_direct_gap_eV": 1.12, "density_g_per_cm3": 3.67, "volume_Å3_per_atom": 13.03, "magnetic_order": "ferromagnetic", "kind_of_order_is_decided_in_this_method": false, "net_moment_μB_per_formula_unit": 3.0, "dimensions_of_bonding": 3, "is_polar": true, "nearest_neighbours_Å": {"V–O": 1.64, "Cu–O": 1.95, "Ni–O": 1.98}, "neighbours": {"Cu": "6 O (2 at 1.95, 2 at 1.99 and 2 at 2.34 Å) [CuO₆ octahedron, uneven bonds, angles 80 to 102°]", "Ni": "6 O (2 at 1.98, 2 at 2.02 and 2 at 2.18 Å) [NiO₆ octahedron, uneven bonds, angles 83 to 96°]", "V1 and V2": "4 O at 1.64 to 1.79 Å [VO₄ tetrahedron]", "O1": "1 V at 1.71 Å, 1 Cu at 1.99 Å and 1 Ni at 2.18 Å", "O2": "1 V at 1.66 Å, 1 Ni at 2.02 Å (V–O–Ni 125°) and 1 Cu at 2.34 Å", "O3 and O4": "2 V at 1.75 to 1.79 Å (138 to 142° apart)", "O5": "1 V at 1.64 Å and 1 Ni at 1.98 Å (V–O–Ni 150°)", "O6": "1 V at 1.66 Å and 1 Cu at 1.95 Å (V–O–Cu 150°)"}, "shortest_distances_of_other_pairs_Å": {"Cu–Ni": 3.24, "Cu–V": 3.25, "Ni–V": 3.26, "V–V": 3.3}, "lowest_mixture_of_other_formulas": [{"formula": "CuV2O6", "space_group": "P-1", "share_of_atoms": 0.5, "formation_energy_eV_per_atom": -1.997, "structure_is_from": "the Materials Project"}, {"formula": "NiV2O6", "space_group": "P-1", "share_of_atoms": 0.5, "formation_energy_eV_per_atom": -2.107, "structure_is_from": "the Materials Project"}], "energy_above_that_mixture_meV_per_atom": 10}, "notes_on_the_results": {"notes": ["The lowest orders that were compared lie within 1 meV per magnetic atom of each other, so in this method the crystal would order only below about 10 K, if at all, unless other pairs of spins couple more strongly.", "Through its 6 O, Cu shares edges with 2 Ni, and corners with 6 V. Through its 6 O, Ni shares edges with 2 Cu, and corners with 6 V. Through its 4 O, V1 shares corners with 1 Cu, 2 Ni and 2 V (V–O–V 138 to 142°). Through its 4 O, V2 shares corners with 2 Cu, 1 Ni and 2 V (V–O–V 138 to 142°).", "The magnetic order is undecided, since the lowest states are too close to rank with confidence.", "Occupations of the d shells' natural orbitals, out of 1 for each spin, with U = 2.4 eV on Ni and 1 eV on V: Ni, majority 0.99 × 4, 0.98 and minority 0.99 × 3, 0.15, 0.11; V1, majority 0.37, 0.36, 0.32, 0.29 × 2 and minority 0.36, 0.34, 0.32, 0.29, 0.27; V2, majority 0.36 × 2, 0.33, 0.30, 0.29 and minority 0.36, 0.34, 0.32, 0.29, 0.26.", "The band gap is direct, at the zone-boundary point k = (1, 0, 0). Both edges of the gap belong to the minority spin. Here k is in the reciprocal axes of the conventional cell.", "The crystal has moments on Cu, which has no U, and in our tests on such compounds the gap in r²SCAN+U was typically a third of HSE06's."]}, "run_times": {"relaxation_and_ground_state": ["The learned potential PET-OMat, first guess at the structure, which DFT may not use (18 atoms): 13 s on 4 vCPUs (AMD EPYC).", "r²SCAN+U single point, 8 runs (18 atoms): from 17 s (45 k-points, light settings) to 60 s (45 k-points, spin-polarised) on 4 vCPUs (AMD EPYC), summing to 4.5 min.", "r²SCAN+U single point, 15 runs: from 25 s (36 atoms, 24 k-points, spin-polarised, light settings) to 5.8 min (72 atoms, 49 k-points, spin-polarised) on 16 vCPUs (AMD EPYC), summing to 16 min.", "r²SCAN+U relaxation, 3 runs (18 atoms): from 20 s (45 k-points, 9 steps) to 28 s (45 k-points, spin-polarised, 8 steps) on 16 vCPUs (AMD EPYC), summing to 68 s.", "r²SCAN+U single point with band energies, 2 runs (18 atoms, 196 k-points, spin-polarised): 47 s (bands at 25 k-points) and 77 s (bands at 110 k-points) on 16 vCPUs (AMD EPYC).", "Together these used 5.3 vCPU-hours."]}}